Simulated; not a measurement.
{"material": "amorphous SiO₂/largely crystalline HfO₂ with an oxide layer of 75% Nb and 25% Ge", "family": "dipole layers between amorphous silica and largely crystalline hafnia", "design": {"dopant": "Ge", "codopant": "Nb", "share": 75}, "added_cations_1e14_per_cm2": {"Ge": 1.81, "Nb": 5.44}, "method": "Learned potentials made this structure. NEP89 quenched the two films, and PET-MAD relaxed them, and then, with every mass set to 25 u, melted the middle of the stack at 5000 K, held it at 3200 K for 4.5 ps, cooled it to 1400 K in 9 ps and then to 100 K, and relaxed it. r²SCAN at 500 eV (PAW, Γ point, dipole correction) then relaxed it for up to 12 steps, towards 0.12 eV/Å. Atoms tagged 0 stayed where the potentials put them, and those tagged 2 moved as one body. The undoped stacks' and crystalline oxides' values were calculated beforehand in the DFT code, with the same PAW files. A threshold shift is the vacuum step of a blank, which is the same stack with a layer of HfO₂, less this stack's.", "check_against_measurements": "This method missed its check: for six elements, differences between mean shifts were 0.32 V off, where 0.25 was allowed and predicting no change gives 0.44. That supports a large change's direction, and not its size. The other quantities are unchecked. No measured shift was compared for Ge. No measured shift was compared for Nb.", "limits": "There is no silicon channel, gate metal or fixed charge, and the layer was put at the interface by hand. The potentials have no explicit long-range electrostatics. PET-MAD's energies favour large dipoles more than r²SCAN's do, so it probably exaggerates differences between layers. The slab's free faces can set its gap. The melt's height is fixed by an assumed volume for each oxide, which the added thickness mostly repeats.", "note": "This is one small glass. Its step scatters from glass to glass by 0.6 to 1.2 V, depending on the layer, so only the mean of many is a prediction. A state's shares are as the DFT code divides it among the atoms, and another division would give other shares.", "zero_of_the_shifts": "The blank only adds HfO₂ to HfO₂, which should shift nothing, yet its vacuum step lies 0.26 ± 0.05 V from that of the stack with no layer, for an unknown cause. So the zero of these shifts is unsure by about that much, and those from the blank were mostly more negative than the measured ones. This layer's mean shift is negative from the blank and positive from the stack with no layer, so the calculation doesn't show which way it moves a threshold.", "threshold_shift_of_all_cells_V": {"mean": -0.16, "standard_error": 0.061, "cells": 126, "mean_from_the_stack_with_no_layer": 0.1}, "r2SCAN": {"vacuum_step_hafnia_less_silica_eV": -2.262, "slab_gap_eV": 3.174, "highest_filled_state_shares": {"O": 0.94, "Si": 0.03, "Hf": 0.03, "Nb": 0.0, "Ge": 0.0}, "lowest_empty_state_shares": {"O": 0.33, "Si": 0.0, "Hf": 0.09, "Nb": 0.58, "Ge": 0.01}, "threshold_shift_V": 1.514, "largest_force_left_eV_per_angstrom": 0.095, "dopants": {"Ge": {"effective_coordination_number": 3.98, "oxygen_bond_angstrom": 1.753, "share_of_its_oxygens_on_Si": 0.12, "share_of_its_oxygens_on_Hf": 0.12}, "Nb": {"effective_coordination_number": 4.77, "oxygen_bond_angstrom": 1.935, "share_of_its_oxygens_on_Si": 0.11, "share_of_its_oxygens_on_Hf": 0.61}}, "Si_O_Si_bridges": 45, "oxygens_on_one_Si": 6, "O_O_bonds": 0}, "structure_from_the_learned_potentials": {"cell_angstrom": [10.5, 10.5, 30.0], "elements": "O Si Si O Si Si O O O O O O O O Si Si O Si O O Si O Si O O O O O O O O O Si Si Si Si O Si O O O O O O O O O Si Si Si O O Si O Si Si Si O O Si O Si O O O O O O O O Si O O O O Hf O Hf Hf O O Hf O O Hf O O O O O O O O O Hf O O O O Hf Hf O Hf Hf Hf O O Hf O Hf O O Hf Hf Hf O Hf O Hf Hf O Hf O O O O O O O O O O O O Hf O O Hf O O Hf Hf O O O Nb O Ge Nb O O Nb O O O O O O O O O O O O Ge O Nb O Nb O Nb", "tags": "001111010100100111101010100001111000001110011111100001000101111000001001212112212111211222221112121212211222212222211212111111122121111222211212111111111111111111111111111", "positions_angstrom": [[3.792, 8.636, 7.882], [7.759, 6.128, 6.149], [9.426, 0.968, 9.475], [4.954, 9.564, 12.332], [10.397, 8.748, 9.056], [2.253, 9.024, 14.159], [2.529, 9.743, 5.953], [4.2, 5.212, 10.087], [0.84, 8.974, 7.756], [9.669, 7.335, 9.186], [9.82, 1.981, 8.284], [0.315, 0.647, 6.264], [2.366, 10.419, 15.063], [5.934, 2.507, 5.858], [5.158, 8.145, 8.623], [5.034, 0.674, 12.238], [8.437, 3.196, 11.807], [3.147, 1.206, 9.353], [3.63, 1.447, 12.551], [5.305, 6.587, 8.241], [2.029, 9.333, 11.196], [7.894, 6.068, 7.76], [4.958, 5.233, 11.531], [7.062, 10.428, 5.812], [6.643, 3.169, 9.734], [6.581, 5.103, 5.7], [7.075, 1.338, 8.01], [5.059, 8.904, 5.575], [7.426, 7.683, 5.74], [5.338, 8.351, 10.183], [2.992, 8.044, 11.224], [5.619, 1.067, 10.798], [7.579, 4.052, 10.719], [0.003, 4.905, 6.288], [1.467, 10.311, 7.037], [2.9, 5.617, 6.082], [6.392, 8.9, 7.88], [5.436, 4.038, 6.166], [4.199, 4.008, 12.266], [4.889, 6.706, 12.213], [8.062, 1.088, 10.41], [0.161, 3.307, 6.134], [8.515, 2.015, 5.962], [6.55, 5.004, 11.496], [0.682, 8.979, 10.431], [10.329, 1.38, 10.817], [2.88, 2.536, 10.321], [8.962, 1.67, 11.727], [6.108, 1.673, 9.338], [7.073, 1.446, 6.392], [10.377, 5.223, 7.886], [4.625, 1.343, 8.59], [3.629, 8.592, 6.246], [8.689, 4.949, 9.956], [6.535, 8.962, 6.241], [9.963, 1.967, 6.664], [4.356, 5.309, 8.505], [1.646, 9.571, 12.765], [9.2, 5.596, 5.566], [3.066, 2.855, 11.95], [2.881, 10.467, 10.395], [4.558, 8.17, 11.6], [9.347, 9.966, 8.926], [1.372, 5.433, 5.614], [4.016, 4.548, 5.495], [2.956, 5.472, 7.707], [5.168, 4.098, 7.781], [2.117, 0.875, 8.111], [9.007, 1.006, 13.184], [3.246, 7.139, 5.674], [9.157, 5.873, 8.739], [6.0, 1.232, 13.413], [4.316, 7.422, 24.505], [2.672, 8.516, 19.248], [0.819, 10.236, 24.46], [6.029, 10.465, 20.373], [0.773, 6.557, 20.643], [0.818, 3.616, 22.97], [4.319, 8.868, 22.983], [9.515, 9.178, 18.935], [6.071, 5.031, 22.489], [2.347, 5.232, 20.407], [1.334, 2.868, 17.037], [4.197, 6.268, 20.258], [4.318, 3.615, 22.973], [5.176, 5.828, 15.071], [2.648, 3.742, 19.095], [6.07, 10.281, 22.499], [0.818, 4.982, 24.446], [7.816, 10.235, 24.46], [7.82, 4.983, 24.446], [2.569, 5.03, 22.49], [7.839, 6.375, 20.755], [6.169, 3.902, 18.725], [2.653, 10.276, 20.344], [7.816, 2.178, 24.501], [1.688, 5.969, 18.392], [7.816, 7.422, 24.504], [6.139, 9.09, 18.856], [6.067, 6.278, 24.076], [7.852, 7.825, 19.328], [4.316, 2.176, 24.504], [0.818, 8.87, 22.986], [0.69, 1.179, 17.872], [4.397, 2.64, 19.053], [2.569, 2.501, 22.688], [9.568, 7.755, 22.694], [7.818, 8.869, 22.984], [9.567, 10.282, 22.504], [6.057, 5.228, 20.351], [6.067, 7.755, 22.693], [2.568, 10.282, 22.501], [9.567, 6.276, 24.076], [9.566, 1.034, 24.085], [2.568, 6.277, 24.076], [0.759, 9.155, 20.839], [9.605, 5.27, 20.372], [0.818, 2.178, 24.5], [9.599, 0.049, 20.405], [6.068, 1.03, 24.082], [7.44, 0.755, 15.566], [0.69, 7.903, 19.099], [1.637, 7.878, 15.141], [6.208, 1.454, 18.808], [0.71, 4.01, 20.87], [7.794, 3.786, 20.771], [3.971, 8.557, 16.902], [9.567, 2.503, 22.69], [4.322, 10.234, 24.457], [4.528, 3.77, 20.801], [4.319, 4.981, 24.446], [4.462, 9.094, 20.829], [6.299, 6.594, 18.799], [7.817, 1.207, 20.67], [4.545, 7.706, 18.833], [9.569, 5.03, 22.488], [6.066, 2.502, 22.689], [7.817, 3.617, 22.971], [2.569, 7.756, 22.693], [4.687, 0.748, 16.097], [3.462, 6.953, 15.497], [2.568, 1.032, 24.083], [7.811, 9.164, 20.867], [0.818, 7.422, 24.504], [8.554, 2.818, 16.612], [9.071, 1.605, 15.074], [4.259, 1.091, 20.464], [9.056, 4.473, 16.914], [2.248, 4.491, 17.264], [9.497, 6.7, 18.796], [10.289, 0.722, 16.045], [0.82, 4.428, 14.191], [4.117, 6.092, 17.355], [0.071, 5.019, 16.26], [9.099, 4.119, 18.696], [4.066, 3.583, 17.11], [3.055, 0.996, 18.267], [9.874, 3.21, 14.39], [1.393, 9.825, 17.532], [0.954, 0.948, 19.933], [9.31, 1.408, 18.742], [0.23, 5.745, 13.304], [3.741, 8.329, 14.074], [2.427, 5.12, 15.37], [5.922, 1.49, 15.127], [1.8, 3.372, 12.844], [3.187, 10.251, 16.719], [6.018, 3.215, 15.463], [5.663, 4.778, 16.463], [7.521, 5.315, 16.613], [7.787, 2.525, 19.219]]}, "structure_after_r2SCAN": {"cell_angstrom": [10.5, 10.5, 30.0], "elements": "O Si Si O Si Si O O O O O O O O Si Si O Si O O Si O Si O O O O O O O O O Si Si Si Si O Si O O O O O O O O O Si Si Si O O Si O Si Si Si O O Si O Si O O O O O O O O Si O O O O Hf O Hf Hf O O Hf O O Hf O O O O O O O O O Hf O O O O Hf Hf O Hf Hf Hf O O Hf O Hf O O Hf Hf Hf O Hf O Hf Hf O Hf O O O O O O O O O O O O Hf O O Hf O O Hf Hf O O O Nb O Ge Nb O O Nb O O O O O O O O O O O O Ge O Nb O Nb O Nb", "tags": "001111010100100111101010100001111000001110011111100001000101111000001001212112212111211222221112121212211222212222211212111111122121111222211212111111111111111111111111111", "positions_angstrom": [[3.792, 8.636, 7.882], [7.759, 6.128, 6.149], [9.507, 0.968, 9.492], [5.12, 9.49, 12.325], [10.411, 8.731, 9.059], [2.333, 8.946, 14.127], [2.529, 9.743, 5.953], [4.234, 5.175, 10.091], [0.84, 8.974, 7.756], [9.655, 7.336, 9.196], [9.82, 1.981, 8.284], [0.315, 0.647, 6.264], [2.498, 10.359, 15.008], [5.934, 2.507, 5.858], [5.158, 8.145, 8.623], [5.219, 0.581, 12.146], [8.532, 3.198, 11.824], [3.156, 1.171, 9.345], [3.841, 1.372, 12.529], [5.305, 6.587, 8.241], [2.062, 9.289, 11.186], [7.894, 6.068, 7.76], [5.005, 5.183, 11.523], [7.062, 10.428, 5.812], [6.655, 3.122, 9.796], [6.581, 5.103, 5.7], [7.075, 1.338, 8.01], [5.059, 8.904, 5.575], [7.426, 7.683, 5.74], [5.364, 8.293, 10.182], [3.045, 8.019, 11.245], [5.732, 0.884, 10.672], [7.629, 4.02, 10.738], [0.003, 4.905, 6.288], [1.467, 10.311, 7.037], [2.9, 5.617, 6.082], [6.392, 8.9, 7.88], [5.436, 4.038, 6.166], [4.266, 3.949, 12.264], [4.902, 6.645, 12.225], [8.194, 1.074, 10.48], [0.161, 3.307, 6.134], [8.515, 2.015, 5.962], [6.602, 4.976, 11.516], [0.718, 8.922, 10.43], [10.479, 1.421, 10.774], [2.935, 2.478, 10.345], [9.127, 1.696, 11.712], [6.099, 1.669, 9.291], [7.073, 1.446, 6.392], [10.377, 5.223, 7.886], [4.625, 1.343, 8.59], [3.629, 8.592, 6.246], [8.704, 4.922, 9.942], [6.535, 8.962, 6.241], [9.963, 1.967, 6.664], [4.356, 5.309, 8.505], [1.672, 9.505, 12.764], [9.2, 5.596, 5.566], [3.182, 2.754, 11.959], [2.909, 10.422, 10.384], [4.619, 8.12, 11.61], [9.39, 9.97, 8.949], [1.372, 5.433, 5.614], [4.016, 4.548, 5.495], [2.956, 5.472, 7.707], [5.168, 4.098, 7.781], [2.117, 0.875, 8.111], [9.27, 1.011, 13.158], [3.246, 7.139, 5.674], [9.157, 5.873, 8.739], [6.298, 1.173, 13.208], [4.711, 7.292, 24.238], [3.064, 8.327, 19.079], [1.213, 10.106, 24.193], [6.43, 10.387, 20.104], [1.167, 6.493, 20.363], [1.213, 3.487, 22.703], [4.713, 8.738, 22.716], [9.851, 9.163, 18.658], [6.465, 4.902, 22.222], [2.713, 5.188, 20.155], [1.65, 2.795, 16.812], [4.599, 6.133, 20.035], [4.712, 3.486, 22.706], [5.442, 5.777, 14.856], [3.047, 3.664, 18.867], [6.465, 10.152, 22.232], [1.212, 4.852, 24.178], [8.21, 10.106, 24.193], [8.215, 4.853, 24.178], [2.963, 4.9, 22.222], [8.233, 6.278, 20.49], [6.495, 3.846, 18.414], [3.02, 10.128, 20.098], [8.21, 2.048, 24.234], [2.041, 5.876, 18.129], [8.21, 7.293, 24.237], [6.527, 9.02, 18.6], [6.462, 6.148, 23.808], [8.234, 7.742, 19.062], [4.71, 2.046, 24.236], [1.213, 8.74, 22.719], [1.111, 1.083, 17.69], [4.782, 2.549, 18.797], [2.963, 2.372, 22.421], [9.963, 7.625, 22.427], [8.212, 8.739, 22.717], [9.961, 10.152, 22.237], [6.456, 5.108, 20.086], [6.462, 7.625, 22.426], [2.962, 10.153, 22.234], [9.962, 6.147, 23.808], [9.961, 0.905, 23.818], [2.962, 6.148, 23.808], [1.122, 9.048, 20.562], [10.021, 5.239, 20.128], [1.212, 2.048, 24.233], [9.976, -0.028, 20.163], [6.462, 0.901, 23.815], [7.678, 0.674, 15.458], [1.056, 7.897, 18.748], [1.83, 7.776, 15.14], [6.586, 1.383, 18.531], [1.099, 3.933, 20.605], [8.127, 3.642, 20.497], [4.352, 8.431, 16.732], [9.961, 2.373, 22.423], [4.716, 10.104, 24.19], [4.966, 3.618, 20.547], [4.713, 4.852, 24.179], [4.877, 8.958, 20.568], [6.673, 6.506, 18.558], [8.187, 1.078, 20.368], [4.944, 7.627, 18.655], [9.963, 4.9, 22.221], [6.46, 2.373, 22.422], [8.211, 3.487, 22.704], [2.963, 7.626, 22.426], [4.964, 0.64, 15.799], [3.742, 6.86, 15.327], [2.962, 0.903, 23.816], [8.205, 9.047, 20.62], [1.212, 7.292, 24.237], [8.712, 2.703, 16.682], [9.304, 1.544, 15.028], [4.63, 0.949, 20.154], [9.319, 4.393, 16.71], [2.611, 4.388, 17.053], [9.892, 6.671, 18.54], [10.549, 0.655, 15.968], [0.973, 4.379, 14.128], [4.439, 5.948, 17.15], [0.34, 4.973, 16.113], [9.417, 4.139, 18.492], [4.412, 3.457, 16.835], [3.4, 0.903, 17.972], [9.911, 3.259, 14.438], [1.745, 9.648, 17.479], [1.385, 0.859, 19.752], [9.801, 1.425, 18.606], [0.476, 5.679, 13.172], [3.854, 8.34, 13.988], [2.691, 5.054, 15.17], [6.213, 1.444, 14.908], [1.907, 3.191, 12.876], [3.554, 10.123, 16.504], [6.358, 3.155, 15.204], [5.973, 4.711, 16.234], [7.828, 5.257, 16.341], [8.18, 2.452, 18.894]]}, "run_times": ["melt and quench of 2 cells with the learned potential PET-MAD, 64 runs (171 atoms): 3,231 to 6,951 s each on 4 vCPUs (AMD EPYC).", "r²SCAN relaxation, 127 runs (171 atoms): 97 to 907 s each on 16 vCPUs (AMD EPYC, Intel Xeon).", "HSE06 single point, 4 runs (171 atoms): 388 to 1,281 s each on 16 vCPUs (AMD EPYC, Intel Xeon)."]}